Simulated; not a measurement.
{"formula": "MgCd2ZnO4", "space_group": "Imma", "property": "electronic permittivity and Born charges", "method": {"name": "HSE06 perturbation theory, with the ions held, on the structure from r²SCAN", "program": "dft", "known_error": "In our tests of HSE06 on 19 crystals without moments, the electronic permittivity was typically 2% from the measured one, and at worst 35% too low."}, "notes": ["Those differ slightly, which adds to the error of any difference between the runs, and can by itself fail a check.", "The indices and the reflectance, at normal incidence, hold well below the gap and above the vibrations, and the polarisability is by Clausius and Mossotti's relation. A single permittivity is a mean over directions, and the single index and the reflectance follow from the mean electronic permittivity. The principal indices are listed lowest first, and the birefringence is their spread.", "Tensors have x along a and y in the plane of a and b, and a Born tensor is that of the atom at its site's listed position, with a row for each direction of the field. An element's sites are numbered in the structure's order.", "The structure's stability wasn't tested in HSE06.", "The remaining notes are on the crystal's structure and ground state.", "The gap of an oxide of Zn, Cd, In or tetravalent Sn in r²SCAN is often half the real one."], "caution": "Some of these results are doubtful; see the notes after them.", "values": {"electronic_permittivity": 4.44, "refractive_index": 2.11, "principal_refractive_indices": [2.107, 2.108, 2.109], "birefringence": 0.001, "reflectance_below_the_gap": 0.127, "electronic_polarisability_Å3_per_formula_unit": 11.5, "electronic_permittivity_tensor": [[4.44, 0, 0], [0, 4.44, 0], [0, 0, 4.45]], "born_charges_e": [{"site": "Mg", "mean": 2.23, "tensor": [[2.13, 0, 0.02], [0, 2.32, 0], [0.02, 0, 2.22]]}, {"site": "Cd1", "mean": 2.4, "tensor": [[2.41, 0, 0], [0, 2.39, -0.13], [0, -0.11, 2.4]]}, {"site": "Cd2", "mean": 2.3, "tensor": [[2.39, 0, 0.01], [0, 2.21, 0], [0, 0, 2.3]]}, {"site": "Zn", "mean": 2.51, "tensor": [[2.49, 0, 0], [0, 2.52, 0.12], [0, 0.12, 2.51]]}, {"site": "O1", "mean": -2.32, "tensor": [[-2.25, 0, 0], [0, -2.22, 0.01], [0, 0.02, -2.49]]}, {"site": "O2", "mean": -2.4, "tensor": [[-2.47, 0, 0.02], [0, -2.5, 0], [0.02, 0, -2.23]]}]}, "structure": {"cell": {"a": 6.327, "b": 6.345, "c": 8.975}, "sites": [["Mg", "4c", 0.25, 0.25, 0.25], ["Cd", "4a", 0, 0, 0], ["Cd", "4d", 0.25, 0.25, 0.75], ["Zn", "4b", 0, 0, 0.5], ["O", "8h", 0, 0.0206, 0.2577], ["O", "8i", 0.2314, 0.25, 0.4894]], "relaxed_in": "r²SCAN", "starting_structure": "a calculated one from the Alexandria database"}, "ground_state": {"method": "r²SCAN", "program": "dft", "energy_above_hull_meV_per_atom": 77, "magnetic_order": "none"}, "notes_on_the_results": {"notes": ["The field's k-mesh was a little too coarse. So HSE06's response is corrected by two thirds of the change that r²SCAN shows from that mesh to a converged one, since HSE06's electronic permittivity changed by about that share in our tests. Uncorrected, the mean electronic permittivity is 4.41.", "Where the gap without exact exchange is narrow or closed, as it is here, HSE06's electronic permittivity can be far off."]}, "run_times": {"this_property": ["HSE06 single point (16 atoms, 48 k-points): 20 s on 16 vCPUs (AMD EPYC).", "HSE06 DFPT permittivity and Born charges with their ground state (16 atoms, 48 k-points): 14 min on 16 vCPUs (AMD EPYC).", "r²SCAN DFPT permittivity and Born charges with their ground state (16 atoms, 48 k-points): 68 s on 16 vCPUs (AMD EPYC).", "r²SCAN DFPT permittivity and Born charges with their ground state (16 atoms, 5×5×5 k-mesh, 7×7×7 k-mesh for the density and further k-points of its own for the field's response): 1.7 min on 16 vCPUs (AMD EPYC).", "Together these used 4.6 vCPU-hours."]}}